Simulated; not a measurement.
{"formula": "NaAg(CN)2", "space_group": "C2/c", "property": "infrared spectrum", "method": {"name": "r²SCAN, from the harmonic vibrations at Γ and the Born charges", "program": "dft", "known_error": "In our tests of r²SCAN on 200 measured infrared and Raman lines of 41 crystals, half of the frequencies were within 1.6% and nine in ten within 7%, soft ones worst, but no intensity was compared with a measurement."}, "notes": ["By symmetry, the optical modes are 7Ag + 8Bg, seen in Raman spectra alone; and 9Au + 9Bu, seen in infrared spectra alone.", "Only a few kinds of bond are examined in naming a mode's motion, so it may also stretch others.", "The lines are at their harmonic, transverse frequencies. Stability away from Γ wasn't calculated. Intensities are areas, averaged over directions and for a mole of the formula as it's written. A relative one has the largest as 100, and is null where symmetry forbids the line. Brackets give the direction of the field that is absorbed. Only the main shares of the kinetic energy are given.", "The remaining notes are on the crystal's structure and ground state.", "The gap in r²SCAN is typically 20 to 30% too narrow, by our tests."], "caution": "Some of these results are doubtful; see the notes after them.", "structure": {"cell": {"a": 6.307, "b": 3.614, "c": 18.073, "beta": 86.91}, "sites": [["Na", "4e", 0, 0.642, 0.25], ["Ag", "4c", 0.25, 0.25, 0], ["C", "8f", 0.2031, 0.1758, 0.1113], ["N", "8f", 0.1781, 0.1378, 0.175]], "relaxed_in": "r²SCAN", "starting_structure": "a measured one from the Crystallography Open Database"}, "values": {"infrared_active_lines": 18, "strongest_line_cm-1": 2206, "its_intensity_km_per_mol": 245, "total_intensity_km_per_mol": 653, "highest_polar_longitudinal_frequency_cm-1": 2215, "lines": [{"frequency_cm-1": 7, "symmetry": "Bg", "relative_intensity": null, "raman_active": true, "kinetic_energy": "N 47%, Na 36%, C 18%", "motion": "shifts CN groups"}, {"frequency_cm-1": 18, "symmetry": "Ag", "relative_intensity": null, "raman_active": true, "kinetic_energy": "N 46%, Na 36%, C 18%", "motion": "shifts CN groups"}, {"frequency_cm-1": 29, "symmetry": "Au (∥ b)", "relative_intensity": 0, "raman_active": false, "kinetic_energy": "Ag 92%"}, {"frequency_cm-1": 29, "symmetry": "Bu (⊥ b)", "relative_intensity": 0, "raman_active": false, "kinetic_energy": "Ag 92%"}, {"frequency_cm-1": 54, "symmetry": "Au (∥ b)", "relative_intensity": 1, "raman_active": false, "kinetic_energy": "Ag 41%, N 30%, Na 27%"}, {"frequency_cm-1": 55, "symmetry": "Bu (⊥ b)", "relative_intensity": 1, "raman_active": false, "kinetic_energy": "Ag 36%, N 33%, Na 30%"}, {"frequency_cm-1": 90, "symmetry": "Au (∥ b)", "relative_intensity": 0, "raman_active": false, "kinetic_energy": "Ag 69%, N 16%"}, {"frequency_cm-1": 127, "symmetry": "Bg", "relative_intensity": null, "raman_active": true, "kinetic_energy": "N 56%, C 43%", "motion": "shifts CN groups"}, {"frequency_cm-1": 130, "symmetry": "Ag", "relative_intensity": null, "raman_active": true, "kinetic_energy": "N 55%, C 45%", "motion": "shifts CN groups"}, {"frequency_cm-1": 152, "symmetry": "Bu (⊥ b)", "relative_intensity": 0, "raman_active": false, "kinetic_energy": "N 76%, C 19%", "motion": "shifts CN groups"}, {"frequency_cm-1": 156, "symmetry": "Au (∥ b)", "relative_intensity": 0, "raman_active": false, "kinetic_energy": "N 76%, C 20%", "motion": "shifts CN groups"}, {"frequency_cm-1": 184, "symmetry": "Bg", "relative_intensity": null, "raman_active": true, "kinetic_energy": "Na 61%, C 27%"}, {"frequency_cm-1": 185, "symmetry": "Ag", "relative_intensity": null, "raman_active": true, "kinetic_energy": "Na 59%, C 29%"}, {"frequency_cm-1": 197, "symmetry": "Bu (⊥ b)", "relative_intensity": 44, "raman_active": false, "kinetic_energy": "Na 60%, N 28%"}, {"frequency_cm-1": 198, "symmetry": "Au (∥ b)", "relative_intensity": 45, "raman_active": false, "kinetic_energy": "Na 57%, N 31%"}, {"frequency_cm-1": 202, "symmetry": "Bu (⊥ b)", "relative_intensity": 43, "raman_active": false, "kinetic_energy": "Na 81%"}, {"frequency_cm-1": 208, "symmetry": "Bg", "relative_intensity": null, "raman_active": true, "kinetic_energy": "Na 86%"}, {"frequency_cm-1": 268, "symmetry": "Ag", "relative_intensity": null, "raman_active": true, "kinetic_energy": "C 54%, N 41%", "motion": "turns CN groups"}, {"frequency_cm-1": 268, "symmetry": "Bg", "relative_intensity": null, "raman_active": true, "kinetic_energy": "C 54%, N 41%", "motion": "turns CN groups"}, {"frequency_cm-1": 271, "symmetry": "Bg", "relative_intensity": null, "raman_active": true, "kinetic_energy": "C 55%, N 44%", "motion": "turns CN groups"}, {"frequency_cm-1": 272, "symmetry": "Ag", "relative_intensity": null, "raman_active": true, "kinetic_energy": "C 55%, N 45%", "motion": "turns CN groups"}, {"frequency_cm-1": 323, "symmetry": "Au (∥ b)", "relative_intensity": 2, "raman_active": false, "kinetic_energy": "C 74%, N 21%", "motion": "turns CN groups"}, {"frequency_cm-1": 323, "symmetry": "Bu (⊥ b)", "relative_intensity": 2, "raman_active": false, "kinetic_energy": "C 74%, N 21%", "motion": "turns CN groups"}, {"frequency_cm-1": 325, "symmetry": "Bu (⊥ b)", "relative_intensity": 0, "raman_active": false, "kinetic_energy": "C 73%, N 23%", "motion": "turns CN groups"}, {"frequency_cm-1": 326, "symmetry": "Au (∥ b)", "relative_intensity": 0, "raman_active": false, "kinetic_energy": "C 72%, N 23%", "motion": "turns CN groups"}, {"frequency_cm-1": 391, "symmetry": "Ag", "relative_intensity": null, "raman_active": true, "kinetic_energy": "N 56%, C 44%", "motion": "shifts CN groups"}, {"frequency_cm-1": 403, "symmetry": "Bg", "relative_intensity": null, "raman_active": true, "kinetic_energy": "N 50%, C 39%", "motion": "shifts CN groups"}, {"frequency_cm-1": 413, "symmetry": "Bu (⊥ b)", "relative_intensity": 27, "raman_active": false, "kinetic_energy": "N 40%, C 31%, Ag 27%", "motion": "shifts CN groups"}, {"frequency_cm-1": 420, "symmetry": "Au (∥ b)", "relative_intensity": 0, "raman_active": false, "kinetic_energy": "N 42%, C 32%, Ag 26%", "motion": "shifts CN groups"}, {"frequency_cm-1": 2206, "symmetry": "Bu (⊥ b)", "relative_intensity": 100, "raman_active": false, "kinetic_energy": "C 56%, N 44%", "motion": "stretches C–N"}, {"frequency_cm-1": 2214, "symmetry": "Au (∥ b)", "relative_intensity": 1, "raman_active": false, "kinetic_energy": "C 56%, N 44%", "motion": "stretches C–N"}, {"frequency_cm-1": 2221, "symmetry": "Ag", "relative_intensity": null, "raman_active": true, "kinetic_energy": "C 56%, N 44%", "motion": "stretches C–N"}, {"frequency_cm-1": 2221, "symmetry": "Bg", "relative_intensity": null, "raman_active": true, "kinetic_energy": "C 56%, N 44%", "motion": "stretches C–N"}]}, "ground_state": {"method": "r²SCAN", "program": "dft", "energy_above_hull_meV_per_atom": 230, "magnetic_order": "none"}, "notes_on_the_results": {"notes": ["The Born charges, as means over directions and each element's atoms, are 1.23 for Na, 0.58 for Ag, −0.12 for C and −0.79 for N. A line's dipole needn't follow from the mean Born charges, since their principal values run from 1.04 to 1.60 for Na, from 0.06 to 0.85 for Ag, from −0.45 to 0.54 for C and from −1.36 to −0.49 for N.", "The lowest vibration at Γ, at 7 cm⁻¹, is too near zero to tell whether the crystal would distort.", "The remaining notes are on the crystal's structure and ground state.", "The crystal's relaxation moved far from the starting structure."]}, "run_times": {"this_property": ["r²SCAN DFPT Γ-point phonons, permittivity and Born charges with their ground state (12 atoms, 80 k-points, further k-points of its own for the field's response): 54 s on 16 vCPUs (Intel Xeon)."]}}